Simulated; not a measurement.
{"formula": "MnSn(BO3)2", "space_group": "R-3", "property": "effective masses", "method": {"name": "r²SCAN+U without spin–orbit coupling or phonons, as the bare bands' conductivity masses, averaged over each edge's carriers at 300 K", "program": "The DFT code and BoltzTraP2 26.3.1"}, "notes": ["A carrier's mass is the harmonic mean over directions.", "The distance to the next band is the least at one k-point, among the states within 0.1 eV of the edge.", "The masses are averaged over magnetic domains.", "The moments are held in their order, which a real crystal may have lost at 300 K. Another order, even of nearly the same energy, can halve or double a heavy mass.", "These masses can depend strongly on the U, and with the same U two codes differed by a quarter in one of our tests. Real carriers in such a crystal may hop as small polarons, which are left out.", "The remaining notes are on the crystal's structure and ground state.", "In our tests on oxides of divalent Mn or Ni, the gap in r²SCAN with a U was mostly too narrow, by up to 1.8 eV.", "r²SCAN+U can choose the wrong magnetic order, or give one to a crystal that really has none."], "caution": "Some of these results are doubtful; see the notes after them.", "structure": {"cell": {"a": 4.783, "c": 15.339}, "sites": [["Mn", "3a", 0, 0, 0], ["Sn", "3b", 0, 0, 0.5], ["B", "6c", 0, 0, 0.2449], ["O", "18f", 0.0132, 0.2942, 0.2459]], "relaxed_in": "r²SCAN+U (U = 1.7 eV on Mn)", "starting_structure": "a measured one from the Crystallography Open Database"}, "values": {"electron_mass_mₑ": 0.62, "electron_masses_by_direction_mₑ": {"in the ab plane": 0.52, "along c": 1.0}, "electron_density_of_states_mass_mₑ": 0.63, "effective_density_of_conduction_states_at_300_K_per_cm3": 1.3e+19, "distance_to_the_next_conduction_band_of_its_spin_eV": 1.37, "hole_mass_mₑ": 6.4, "hole_masses_by_direction_mₑ": {"in the ab plane": 6.6, "along c": 6.1}, "hole_density_of_states_mass_mₑ": 6.8, "effective_density_of_valence_states_at_300_K_per_cm3": 4.4e+20, "distance_to_the_next_valence_band_of_its_spin_eV": 0.05}, "ground_state": {"method": "r²SCAN+U", "program": "dft", "energy_above_hull_meV_per_atom": 0, "magnetic_order": "antiferromagnetic"}, "notes_on_the_results": {"notes": ["The magnetic cell is twice as large as the crystal's primitive cell. That folds the bands, so the next band can be the same one, brought from another wavevector."], "on_the_method": {"known_error": "We have no test on magnets or on bands as narrow as its holes', whose masses depend strongly on the functional and the U, and whose real carriers often hop as small polarons."}}, "run_times": {"this_property": ["r²SCAN+U single point with band energies, 5 runs (20 atoms, 216 k-points, spin-polarised): from 31 s (bands at 141 k-points) to 1.8 min (bands at 320 k-points) on 16 vCPUs, summing to 4.8 min.", "BoltzTraP2, band interpolation and Boltzmann transport (20 atoms, 6 bands, 673 irreducible k-points): 11 s on 4 vCPUs (Intel Xeon).", "Together these used 77 vCPU-minutes."]}}